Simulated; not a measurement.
{"formula": "CaRh3B2", "space_group": "P6/mmm", "property": "electron–phonon coupling and superconductivity", "method": {"name": "Harmonic phonons and their coupling to the electrons by linear response in r²SCAN, without spin–orbit coupling, and then the isotropic Eliashberg equations, with an assumed μ* of 0.13, the conventional value (arXiv:cond-mat/9604124), which we take at the phonons' root mean square energy", "program": "dft", "known_error": "In our tests on 39 superconductors it gave 0.3 to 5.5 times the measured transition temperature, and typically 1.3 times, on 20 its λ was typically 1.5 times the value inferred from experiment, and a few metals that hardly superconduct, or don't, got transitions of up to 12 K."}, "notes": ["The mesh of phonons stands for a supercell 11 Å wide. The electrons' smearing of 0.4 eV, with which the phonons were calculated, can hide a weak charge-density wave. For the sums over the Fermi surface, the phonons and their coupling were interpolated onto a much denser mesh.", "A transition temperature of zero means that none was found down to 0.1 K."], "values": {"electron_phonon_coupling_lambda": 0.14, "lambda_by_the_element_that_moves": {"Ca": 0.02, "Rh": 0.08, "B": 0.04}, "three_lowest_branches_share_of_lambda_percent": 23, "most_strongly_coupled_share_of_the_zone_that_gives_half_of_lambda_percent": 34, "superconducting_temperature_K": 0.0, "superconducting_temperature_at_other_mu_star_K": {"0.10": 0, "0.16": 0}, "superconducting_temperature_anisotropic_K": 0.0, "sommerfeld_coefficient_with_phonon_enhancement_mJ_per_K2_per_mol_of_formula_units": 2.7, "states_of_both_spins_at_fermi_level_per_eV_per_atom": 0.17, "plasma_energy_eV": 3.8, "root_mean_square_fermi_speed_1e6_m_per_s": 0.65, "coupling_weighted_logarithmic_mean_phonon_energy_meV": 26, "coupling_weighted_root_mean_square_phonon_energy_meV": 39, "lambda_times_mean_square_phonon_energy_meV2": 210, "phonon_energy_below_which_half_of_lambda_lies_meV": 21, "highest_phonon_energy_meV": 85}, "structure": {"cell": {"a": 5.56, "c": 2.914}, "sites": [["Ca", "1a", 0, 0, 0], ["Rh", "3g", 0.5, 0, 0.5], ["B", "2c", "1/3", "2/3", 0]], "relaxed_in": "r²SCAN", "starting_structure": "a measured one from the Crystallography Open Database"}, "ground_state": {"method": "r²SCAN", "program": "dft", "energy_above_hull_meV_per_atom": 0, "magnetic_order": "none"}, "notes_on_the_results": {"notes": ["With an eighth of the points on the mesh for the Fermi surface, λ comes out 4% higher. The density of states on the mesh for the Fermi surface is 4% above the converged one, so λ is probably about as much too high. The figure that is given for the states at the Fermi level is the converged one, and not the mesh's. The phonons' own mesh wasn't refined."]}, "run_times": {"this_property": ["r²SCAN single point, 2 runs (6 atoms): 5 s (128 k-points) and 10 s (1,377 k-points) on 4 vCPUs (AMD EPYC).", "r²SCAN relaxation (6 atoms, 637 k-points, 3 steps): 8 s on 4 vCPUs (AMD EPYC).", "r²SCAN DFPT electron–phonon coupling with its ground state, Boltzmann resistivity and Eliashberg equations (6 atoms, 432 k-points, 16-point q-mesh, 8,192-point fine k- and q-mesh): 25 min on 16 vCPUs (AMD EPYC).", "Together these used 6.6 vCPU-hours."]}}